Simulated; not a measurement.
{"formula": "PuSi", "space_group": "Pnma", "property": "orbital make-up of the electronic states", "method": {"name": "r²SCAN, with Löwdin's projections of the states", "program": "our DFT code", "known_error": "In our tests on 61 crystals, our DFT code and VASP agreed within 0.05 eV on a centre and 1 point on a share nine times in ten, but another choice of orbitals often changes a share by 10 to 60% of itself, and typically moves a centre by 0.1 eV, or by 0.3 for an early metal's d and 0.7 for a metal's p."}, "notes": ["Our DFT code projects the states on free atoms' orbitals, made orthogonal by Löwdin's method, and our own script averages over energy, so counts and shares are approximate.", "A shell's centre is the mean energy of the middle 80% of its filled states, over all its element's atoms, and its marks are the means around their 10% and 90% points. Its count includes its share of the bonds, so a formally empty shell has one too.", "Energies are from the Fermi level, and states are counted down to −12 eV, or −17 for Pu 6d and Si 3p. A shell may have gaps between its marks, so its centre is a mean and needn't be a level. Weight in a distant band can pull a mark far out, and the centre too.", "In reality the 5f states of Pu are much changed by spin–orbit coupling and by correlation, which are left out, so their figures are only a rough guide.", "Densities of states are of both spins, and are converged to about 5%, except beside narrow peaks and in dips. Those at the Fermi level are averaged over about 0.1 eV, so beside a steep edge they take in its tail.", "The rest of the states lies in shells that aren't named, such as most elements' outer s, or in no orbital, as between the atoms. Most metals' empty p shells aren't projected on, so their neighbours' counts and shares take in part of that weight.", "The d shell of Pu is wide enough to take in part of the neighbours' states, so its weight in the filled states and at the Fermi level can be too high.", "The remaining notes are on the crystal's structure and ground state.", "A partly filled 5f shell has several states in r²SCAN, and a calculation can end in one that is up to 0.1 eV per atom above the lowest, with another gap and another ranking of the magnetic orders. In our tests, r²SCAN's volumes for metals with moments on plutonium ran from 6% too small to 10% too large.", "The ground state's moments on plutonium are the spins alone, without the orbital moments that spin–orbit coupling brings. The real moments on plutonium, and their order, may be quite different, and in many such metals they vanish.", "DFT can miss strong correlation in the 5f bands of plutonium, so the real states at the Fermi level may be quite different.", "r²SCAN can give a metal moments that are too large, or that the real one lacks, and can choose the wrong order."], "caution": "The crystal's structure or ground state is in some doubt; see the notes after the results.", "values": {"filled_shells": {"Pu 6d": {"electrons_per_atom": 2.3, "centre_eV": -2.73, "lower_mark_eV": -7.9, "upper_mark_eV": -0.7}, "Pu 5f": {"electrons_per_atom": 5.4, "centre_eV": -1.11, "lower_mark_eV": -1.8, "upper_mark_eV": -0.4}, "Si 3p": {"electrons_per_atom": 2.6, "centre_eV": -2.99, "lower_mark_eV": -6.6, "upper_mark_eV": -1.2}}, "states_at_the_fermi_level_per_eV_per_atom": 0.4, "mean_states_per_eV_per_atom_in_ranges_from_the_fermi_level": {"−1.5 to 0 eV": 1.73, "−0.3 to 0 eV": 0.72, "0 to 0.3 eV": 0.93, "0 to 1.5 eV": 1.07}, "shares_at_the_fermi_level_percent": {"Pu 5f": 59, "Pu 6d": 27, "Si 3p": 10, "the rest": 4}, "states_at_the_fermi_level_per_eV_per_atom_of_its_element": {"Pu 6d": 0.21, "Pu 5f": 0.47, "Si 3p": 0.079}}, "structure": {"cell": {"a": 8.057, "b": 3.839, "c": 5.796}, "sites": [["Pu", "4c", 0.1775, 0.25, 0.1059], ["Si", "4c", 0.0316, 0.25, 0.6186]], "relaxed_in": "r²SCAN", "starting_structure": "a measured one from the Crystallography Open Database"}, "ground_state": {"method": "r²SCAN", "program": "our DFT code", "energy_above_hull_meV_per_atom": 0, "magnetic_order": "ferromagnetic"}, "notes_on_the_results": {"notes": ["Within 1.5 eV of the Fermi level the density of states, per eV and atom and averaged over about 0.1 eV, is highest (3.02) at the lower end of that range. Within 1.5 eV of the Fermi level it is lowest (0.38) at +0.05 eV.", "The remaining notes are on the crystal's structure and ground state.", "Spin–orbit coupling takes the ground state's density of states at the Fermi level from 0.40 to 0.75 per eV per atom. So large a change may come from a sharp peak, and is then unreliable."]}, "run_times": {"this_property": ["Our DFT code, r²SCAN single point with density of states (8 atoms, 270 k-points, 1,632-point k-mesh for the density of states, spin-polarised): 48 s on 16 vCPUs (AMD EPYC)."]}}